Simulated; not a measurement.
{"formula": "Ga4TiO8", "space_group": "C2/m", "property": "electric field gradients and quadrupole couplings", "method": {"name": "r²SCAN", "program": "dft", "known_error": "In our tests on 74 crystals, 83 quadrupole couplings of various elements lay typically 10% from the measured ones, and within 25% four times in five, though small ones can be far off."}, "notes": ["The gradients are for atoms at rest. Vzz is the tensor's principal value of largest size. A coupling is the size of eQVzz/h, for the isotope's tabulated quadrupole moment Q (Stone, IAEA, INDC(NDS)-0833, 2021). A site's number counts its element's sites in the structure's order.", "The remaining notes are on the crystal's structure and ground state.", "The gap in r²SCAN is typically 20 to 30% too narrow, by our tests."], "caution": "Some of these results are doubtful; see the notes after them.", "structure": {"cell": {"a": 12.234, "b": 3.023, "c": 9.494, "beta": 124.29}, "sites": [["Ga", "4i", 0.2402, 0, 0.6362], ["Ga", "4i", 0.4643, 0, 0.2877], ["Ti", "2a", 0, 0, 0], ["O", "4i", 0.1075, 0, 0.689], ["O", "4i", 0.1657, 0, 0.2201], ["O", "4i", 0.3546, 0, 0.5406], ["O", "4i", 0.4428, 0, 0.0794]], "relaxed_in": "r²SCAN", "starting_structure": "a calculated one from the Materials Project"}, "values": {"sites": {"Ga1": {"Vzz_1e21_V_per_m2": -3.02, "asymmetry": 0.26, "Vzz_axis": "along b", "isotope": "69Ga", "quadrupole_coupling_size_MHz": 12.5, "highest_NQR_line_MHz": 6.32}, "Ga2": {"Vzz_1e21_V_per_m2": -1.45, "asymmetry": 0.89, "Vzz_axis": "along b", "isotope": "69Ga", "quadrupole_coupling_size_MHz": 6.01, "highest_NQR_line_MHz": 3.38}, "Ti": {"Vzz_1e21_V_per_m2": -5.13, "asymmetry": 0.54, "isotope": "49Ti", "quadrupole_coupling_size_MHz": 30.7, "highest_NQR_line_MHz": 6.37}, "O1": {"Vzz_1e21_V_per_m2": -10.3, "asymmetry": 0.01, "isotope": "17O", "quadrupole_coupling_size_MHz": 6.37, "highest_NQR_line_MHz": 1.91}, "O2": {"Vzz_1e21_V_per_m2": -5.56, "asymmetry": 0.54, "isotope": "17O", "quadrupole_coupling_size_MHz": 3.44, "highest_NQR_line_MHz": 0.983}, "O3": {"Vzz_1e21_V_per_m2": 3.66, "asymmetry": 0.15, "isotope": "17O", "quadrupole_coupling_size_MHz": 2.27, "highest_NQR_line_MHz": 0.677}, "O4": {"Vzz_1e21_V_per_m2": 5.77, "asymmetry": 0.9, "isotope": "17O", "quadrupole_coupling_size_MHz": 3.57, "highest_NQR_line_MHz": 0.96}}}, "ground_state": {"method": "r²SCAN", "program": "dft", "energy_above_hull_meV_per_atom": 5, "magnetic_order": "none"}, "notes_on_the_results": {"notes": ["By Löwdin's projections, Ga1's p orbital along the axis of Vzz holds 0.43 electrons, and the two across it 0.42 each on average; Ga2's p orbital along the axis of Vzz holds 0.41 electrons, and the two across it 0.41 each on average. These counts move charge from anions to cations, so they compare only between sites with like neighbours, and to about 0.03 electron. So small an imbalance says little about the gradient.", "Where the asymmetry is near 1, Vzz's sign and axis say little."]}, "run_times": {"this_property": ["r²SCAN single point with electric field gradients (13 atoms, 240 k-points): 17 s on 4 vCPUs (Intel Xeon).", "r²SCAN single point (13 atoms, 240 k-points): 24 s on 4 vCPUs (Intel Xeon).", "Together these used 2.7 vCPU-minutes."]}}